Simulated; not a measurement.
{"formula": "MgSn(SO4)2", "space_group": "C2/m", "property": "infrared spectrum", "method": {"name": "r²SCAN, from the harmonic vibrations at Γ and the Born charges", "program": "dft", "known_error": "In our tests of r²SCAN on 200 measured infrared and Raman lines of 41 crystals, half of the frequencies were within 1.6% and nine in ten within 7%, soft ones worst, but no intensity was compared with a measurement."}, "notes": ["By symmetry, the optical modes are 9Ag + 6Bg, seen in Raman spectra alone; and 7Au + 11Bu, seen in infrared spectra alone.", "Only a few kinds of bond are examined in naming a mode's motion, so it may also stretch others.", "The lines are at their harmonic, transverse frequencies, and a negative one is imaginary. Stability away from Γ wasn't calculated. Intensities are areas, averaged over directions and for a mole of the formula as it's written. A relative one has the largest as 100, and is null where symmetry forbids the line. Brackets give the direction of the field that is absorbed. Only the main shares of the kinetic energy are given.", "The values leave out spin–orbit coupling.", "The remaining notes are on the crystal's structure and ground state.", "The gap in r²SCAN is typically 20 to 30% too narrow, by our tests."], "caution": "Some of these results are doubtful; see the notes after them.", "values": {"infrared_active_lines": 18, "strongest_line_cm-1": 1035, "its_intensity_km_per_mol": 2594, "total_intensity_km_per_mol": 9045, "highest_polar_longitudinal_frequency_cm-1": 1289, "lines": [{"frequency_cm-1": -11, "symmetry": "Bu (⊥ b)", "relative_intensity": 8, "raman_active": false, "kinetic_energy": "Sn 63%, O 23%"}, {"frequency_cm-1": 4, "symmetry": "Au (∥ b)", "relative_intensity": 4, "raman_active": false, "kinetic_energy": "Sn 48%, O 43%"}, {"frequency_cm-1": 92, "symmetry": "Au (∥ b)", "relative_intensity": 2, "raman_active": false, "kinetic_energy": "O 77%, Sn 16%", "motion": "turns SO₄ groups"}, {"frequency_cm-1": 104, "symmetry": "Bg", "relative_intensity": null, "raman_active": true, "kinetic_energy": "O 100%", "motion": "turns SO₄ groups"}, {"frequency_cm-1": 110, "symmetry": "Bu (⊥ b)", "relative_intensity": 12, "raman_active": false, "kinetic_energy": "Sn 58%, O 28%"}, {"frequency_cm-1": 126, "symmetry": "Ag", "relative_intensity": null, "raman_active": true, "kinetic_energy": "O 79%, S 21%", "motion": "shifts SO₄ groups"}, {"frequency_cm-1": 134, "symmetry": "Bu (⊥ b)", "relative_intensity": 3, "raman_active": false, "kinetic_energy": "O 93%", "motion": "turns SO₄ groups"}, {"frequency_cm-1": 153, "symmetry": "Ag", "relative_intensity": null, "raman_active": true, "kinetic_energy": "O 69%, S 31%", "motion": "shifts SO₄ groups"}, {"frequency_cm-1": 162, "symmetry": "Bg", "relative_intensity": null, "raman_active": true, "kinetic_energy": "O 72%, S 28%", "motion": "shifts SO₄ groups"}, {"frequency_cm-1": 165, "symmetry": "Au (∥ b)", "relative_intensity": 5, "raman_active": false, "kinetic_energy": "O 97%", "motion": "turns SO₄ groups"}, {"frequency_cm-1": 212, "symmetry": "Bg", "relative_intensity": null, "raman_active": true, "kinetic_energy": "O 99%", "motion": "turns SO₄ groups"}, {"frequency_cm-1": 271, "symmetry": "Ag", "relative_intensity": null, "raman_active": true, "kinetic_energy": "O 82%, S 18%"}, {"frequency_cm-1": 283, "symmetry": "Au (∥ b)", "relative_intensity": 20, "raman_active": false, "kinetic_energy": "Mg 77%, O 22%", "motion": "stretches Mg–O"}, {"frequency_cm-1": 311, "symmetry": "Bu (⊥ b)", "relative_intensity": 11, "raman_active": false, "kinetic_energy": "Mg 85%", "motion": "stretches Mg–O"}, {"frequency_cm-1": 392, "symmetry": "Bu (⊥ b)", "relative_intensity": 16, "raman_active": false, "kinetic_energy": "Mg 82%", "motion": "stretches Mg–O"}, {"frequency_cm-1": 431, "symmetry": "Bu (⊥ b)", "relative_intensity": 5, "raman_active": false, "kinetic_energy": "O 96%", "motion": "bends SO₄ groups"}, {"frequency_cm-1": 436, "symmetry": "Ag", "relative_intensity": null, "raman_active": true, "kinetic_energy": "O 100%", "motion": "bends SO₄ groups"}, {"frequency_cm-1": 457, "symmetry": "Au (∥ b)", "relative_intensity": 1, "raman_active": false, "kinetic_energy": "O 99%", "motion": "bends SO₄ groups"}, {"frequency_cm-1": 475, "symmetry": "Bg", "relative_intensity": null, "raman_active": true, "kinetic_energy": "O 100%", "motion": "bends SO₄ groups"}, {"frequency_cm-1": 584, "symmetry": "Bu (⊥ b)", "relative_intensity": 5, "raman_active": false, "kinetic_energy": "O 74%, S 25%", "motion": "bends SO₄ groups"}, {"frequency_cm-1": 592, "symmetry": "Ag", "relative_intensity": null, "raman_active": true, "kinetic_energy": "O 75%, S 25%", "motion": "bends SO₄ groups"}, {"frequency_cm-1": 596, "symmetry": "Bg", "relative_intensity": null, "raman_active": true, "kinetic_energy": "O 72%, S 28%", "motion": "bends SO₄ groups"}, {"frequency_cm-1": 598, "symmetry": "Au (∥ b)", "relative_intensity": 5, "raman_active": false, "kinetic_energy": "O 68%, S 29%", "motion": "bends SO₄ groups"}, {"frequency_cm-1": 649, "symmetry": "Bu (⊥ b)", "relative_intensity": 11, "raman_active": false, "kinetic_energy": "O 70%, S 26%", "motion": "bends SO₄ groups"}, {"frequency_cm-1": 663, "symmetry": "Ag", "relative_intensity": null, "raman_active": true, "kinetic_energy": "O 83%, S 17%", "motion": "bends SO₄ groups"}, {"frequency_cm-1": 999, "symmetry": "Bu (⊥ b)", "relative_intensity": 5, "raman_active": false, "kinetic_energy": "O 94%", "motion": "stretches S–O"}, {"frequency_cm-1": 1005, "symmetry": "Ag", "relative_intensity": null, "raman_active": true, "kinetic_energy": "O 96%", "motion": "stretches S–O"}, {"frequency_cm-1": 1034, "symmetry": "Bg", "relative_intensity": null, "raman_active": true, "kinetic_energy": "O 57%, S 43%", "motion": "stretches S–O antisymmetrically"}, {"frequency_cm-1": 1035, "symmetry": "Au (∥ b)", "relative_intensity": 100, "raman_active": false, "kinetic_energy": "O 56%, S 44%", "motion": "stretches S–O antisymmetrically"}, {"frequency_cm-1": 1054, "symmetry": "Bu (⊥ b)", "relative_intensity": 71, "raman_active": false, "kinetic_energy": "O 57%, S 43%", "motion": "stretches S–O antisymmetrically"}, {"frequency_cm-1": 1095, "symmetry": "Ag", "relative_intensity": null, "raman_active": true, "kinetic_energy": "O 59%, S 41%", "motion": "stretches S–O antisymmetrically"}, {"frequency_cm-1": 1207, "symmetry": "Bu (⊥ b)", "relative_intensity": 66, "raman_active": false, "kinetic_energy": "O 62%, S 38%", "motion": "stretches S–O antisymmetrically"}, {"frequency_cm-1": 1257, "symmetry": "Ag", "relative_intensity": null, "raman_active": true, "kinetic_energy": "O 58%, S 42%", "motion": "stretches S–O antisymmetrically"}]}, "structure": {"cell": {"a": 8.174, "b": 5.226, "c": 7.344, "beta": 92.96}, "sites": [["Mg", "2a", 0, 0, 0], ["Sn", "2c", 0, 0, 0.5], ["S", "4i", 0.3643, 0, 0.223], ["O", "4i", 0.2382, 0, 0.0764], ["O", "4i", 0.2991, 0, 0.4071], ["O", "8j", 0.0307, 0.2678, 0.7925]], "relaxed_in": "r²SCAN", "starting_structure": "a calculated one from the Alexandria database"}, "ground_state": {"method": "r²SCAN", "program": "dft", "energy_above_hull_meV_per_atom": 51, "magnetic_order": "none"}, "notes_on_the_results": {"notes": ["The Born charges, as means over directions and each element's atoms, are 2.43 for Mg, 3.43 for Sn, 3.86 for S and −1.70 for O. A line's dipole needn't follow from the mean Born charges, since their principal values run from −3.01 to −0.83 for O.", "The lowest vibration at Γ, at 11i cm⁻¹, is too near zero to tell whether the crystal would distort."]}, "run_times": {"this_property": ["r²SCAN DFPT Γ-point phonons, permittivity and Born charges with their ground state (12 atoms, 63 k-points, further k-points of its own for the field's response): 10 s on 16 vCPUs (AMD EPYC)."]}}